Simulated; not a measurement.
{"formula": "Ag4Zn8Ge", "space_group": "Pmm2", "property": "optical response and colour of a metal", "method": {"name": "r²SCAN", "program": "dft", "known_error": "In our tests on 21 metals, its reflectance near 633 nm missed the measured one by 4 percentage points in the median, but by 19 to 28 in copper, TiN and AuAl₂, and in an earlier test by 38 in VN."}, "notes": ["The spectrum is that of independent particles, without local fields or spin–orbit coupling. The free electrons' damping isn't calculated, but taken as 0.1 eV. The transitions between bands are smeared by 0.1 eV, and their lifetimes, which would smooth peaks and dips, are left out.", "A reflectance is a flat surface's at normal incidence, and the colour is that of its mirror reflection in daylight. They and ε are means over polarisations. The film is free-standing and has that mean ε, and the sunlight is AM1.5G. The sphere is far smaller than the wavelength, and a value for a range is a mean over photon energy.", "r²SCAN puts the filled d bands of Ag too high, so any transitions from them begin too low, in a true metal by some tenths of an eV.", "The lowest plasmon is taken as the first energy at which ε₁ rises through zero with an ε₂ under 2, or under 5 if that zero is sharp. The strongest peak of energy loss can lie far higher. Over 8 eV ε₁ often grazes zero, so the plasmon can be many eV wide, and another zero could have counted. Its energy hasn't been tested against measurement."], "structure": {"cell": {"a": 3.806, "b": 3.954, "c": 14.007}, "sites": [["Ag", "1a", 0, 0, 0], ["Ag", "1b", 0, 0.5, 0.1483], ["Ag", "1c", 0.5, 0, 0.4257], ["Ag", "1d", 0.5, 0.5, 0.5775], ["Zn", "1a", 0, 0, 0.2869], ["Zn", "1a", 0, 0, 0.5661], ["Zn", "1b", 0, 0.5, 0.431], ["Zn", "1b", 0, 0.5, 0.8547], ["Zn", "1c", 0.5, 0, 0.146], ["Zn", "1c", 0.5, 0, 0.8579], ["Zn", "1d", 0.5, 0.5, 0.2883], ["Zn", "1d", 0.5, 0.5, 0.9955], ["Ge", "1a", 0, 0, 0.7406]], "relaxed_in": "r²SCAN", "starting_structure": "a calculated one from the Alexandria database"}, "values": {"unscreened_plasma_energy_of_free_electrons_eV": 6.66, "least_unscreened_plasma_energy_over_polarisations_eV": 5.34, "polarisation_of_plasmon_and_onset": "along a", "lowest_plasmon_eV": 10.7, "interband_onset_eV": null, "reflectance_percent": {"450 nm": 70, "550 nm": 76, "633 nm": 76, "650 nm": 76}, "permittivity_at_633_nm": {"ε1": -20, "ε2": 20}, "interband_ε2": {"0.5 eV": 118, "0.75 eV": 53, "1 eV": 46, "1.25 eV": 35, "1.5 eV": 26, "2 eV": 19, "3 eV": 9.9, "5 eV": 3.1}, "plasmonic_quality_−ε1/ε2_at_633_nm": 1.0, "colour_CIELAB": {"L*": 90, "a*": -2, "b*": 4, "C*": 5}, "sunlight_absorbed_by_an_opaque_piece_percent": 21, "daylight_through_a_10_nm_film_percent": 21, "width_of_hyperbolic_range_eV": 0.0, "absorption_of_a_small_sphere_in_water_um2_per_um3": {"400 to 700 nm": 13, "700 to 1350 nm": 2.5}, "mean_interband_ε2_from_800_to_2500_nm": 49}, "ground_state": {"method": "r²SCAN", "program": "dft", "energy_above_hull_meV_per_atom": 102, "magnetic_order": "none"}, "notes_on_the_results": {"notes": ["The free electrons' plasma energy is 6.66 eV (7.3 along a, 7.1 along b and 5.3 along c). The plasmon is given for light polarised along a, where the crystal conducts best. With the transitions between bands, the lowest plasmon lies at 10.70 eV, where that polarisation's ε₁ rises through zero and ε₂, with the free electrons' part, is 1.3.", "For light polarised along a, the ε₂ of the transitions between bands is already over 1 at 0.3 eV, the lowest energy that is looked at, so no onset is given. A clear window, in which it stays under 1 just above the plasmon, is looked for only where the plasmon lies under 5 eV.", "At 633 nm, depending on the polarisation, it reflects 80% along a, 75% along b and 71% along c, a contrast of 8 points by the unrounded values.", "The absorption of a small sphere of it in water has no strong, clear peak between 0.5 and 5 eV, but rises to 169 μm² per μm³ by 5 eV. The sphere's plasmon needs ε₁ near −3.5 and a small ε₂."]}, "run_times": {"this_property": ["r²SCAN single point with independent-particle optics (13 atoms, 288 k-points, 144-point k-mesh for the optics, 160 bands, k·p interpolation between the k-points): 4.8 min on 4 vCPUs (Intel Xeon)."]}}